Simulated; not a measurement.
{"formula": "Ta2Ga3", "space_group": "C2/m", "property": "optical response and colour of a metal", "method": {"name": "r²SCAN", "program": "dft", "known_error": "In our tests on 21 metals, its reflectance near 633 nm missed the measured one by 4 percentage points in the median, but by 19 to 28 in copper, TiN and AuAl₂, and in an earlier test by 38 in VN."}, "notes": ["The spectrum is that of independent particles, without local fields or spin–orbit coupling. The free electrons' damping isn't calculated, but taken as 0.1 eV. The transitions between bands are smeared by 0.1 eV, and their lifetimes, which would smooth peaks and dips, are left out.", "A reflectance is a flat surface's at normal incidence, and the colour is that of its mirror reflection in daylight. They and ε are means over polarisations. The film is free-standing and has that mean ε, and the sunlight is AM1.5G. The sphere is far smaller than the wavelength, and a value for a range is a mean over photon energy. The dip is the lowest clear local minimum from 390 to 750 nm, and its place is only rough.", "The lowest plasmon is taken as the first energy at which ε₁ rises through zero with an ε₂ under 2, or under 5 if that zero is sharp. The strongest peak of energy loss can lie far higher. Over 8 eV ε₁ often grazes zero, so the plasmon can be many eV wide, and another zero could have counted. Its energy hasn't been tested against measurement."], "structure": {"cell": {"a": 9.346, "b": 3.642, "c": 6.386, "beta": 131.55}, "sites": [["Ta", "4i", 0.409, 0, 0.6255], ["Ga", "2a", 0, 0, 0], ["Ga", "4i", 0.1983, 0, 0.7935]], "relaxed_in": "r²SCAN", "starting_structure": "a calculated one from the Alexandria database"}, "values": {"unscreened_plasma_energy_of_free_electrons_eV": 4.29, "least_unscreened_plasma_energy_over_polarisations_eV": 3.43, "polarisation_of_plasmon_and_onset": "in the direction in which the crystal conducts best", "lowest_plasmon_eV": 18.64, "interband_onset_eV": null, "reflectance_percent": {"450 nm": 50, "550 nm": 50, "633 nm": 53, "650 nm": 54}, "permittivity_at_633_nm": {"ε1": 4.2, "ε2": 23}, "dip_in_reflectance": {"wavelength_nm": 410, "reflectance_percent": 48}, "interband_ε2": {"0.5 eV": 21, "0.75 eV": 32, "1 eV": 29, "1.25 eV": 26, "1.5 eV": 26, "2 eV": 22, "3 eV": 18, "5 eV": 15}, "colour_CIELAB": {"L*": 76, "a*": 1, "b*": 1, "C*": 2}, "sunlight_absorbed_by_an_opaque_piece_percent": 46, "daylight_through_a_10_nm_film_percent": 22, "width_of_hyperbolic_range_eV": 0.0, "absorption_of_a_small_sphere_in_water_um2_per_um3": {"400 to 700 nm": 11, "700 to 1350 nm": 4.3}, "mean_interband_ε2_from_800_to_2500_nm": 28}, "ground_state": {"method": "r²SCAN", "program": "dft", "energy_above_hull_meV_per_atom": 98, "magnetic_order": "none"}, "notes_on_the_results": {"notes": ["The free electrons' plasma energy is 4.29 eV (4.8 along a, 4.5 along b and 3.4 perpendicular to the ab plane). The plasmon is given for light polarised in the direction in which the crystal conducts best. That polarisation's ε₁ first rises through zero at 0.86 eV, but with an ε₂ of 38 that is too damped to count as a plasmon. The lowest zero that is sharp, or has little loss, is the plasmon at 18.64 eV.", "Up to 8 eV, the mean ε₂ of the transitions between bands has a local peak of 32 at 0.8 eV. For light polarised in the direction in which the crystal conducts best, the ε₂ of the transitions between bands is already over 1 at 0.3 eV, the lowest energy that is looked at, so no onset is given. A clear window, in which it stays under 1 just above the plasmon, is looked for only where the plasmon lies under 5 eV.", "At 633 nm, by axis, ε is −3.6 + 24i at 19° from a, 8.1 + 24i along b and 8.1 + 20i at 61° from c. Depending on the polarisation, the reflectance runs from 49 to 59%, a contrast of 10 points.", "The absorption of a small sphere of it in water has no strong, clear peak between 0.5 and 5 eV, but rises to 35 μm² per μm³ by 5 eV. The sphere's plasmon needs ε₁ near −3.5 and a small ε₂.", "From 3.48 eV to 4.64 eV, ε₁ is negative for one polarisation and positive for another, and that is the widest of several such stretches. But to count as hyperbolic it has to be larger in size than ε₂ in both, and no such range is 0.05 eV wide. Within that stretch it comes nearest at 3.84 eV, where ε is −3.6 + 16i at 16° from a and 3.5 + 19i at 25° from c."]}, "run_times": {"this_property": ["r²SCAN single point with independent-particle optics (5 atoms, 756 k-points, 68 bands, k·p interpolation between the k-points): 75 s on 4 vCPUs (Intel Xeon)."]}}